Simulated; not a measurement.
{"formula": "TlMgGaF6", "space_group": "Imma", "property": "effective masses", "method": {"name": "r²SCAN without spin–orbit coupling or phonons, as the bare bands' conductivity masses, averaged over each edge's carriers at 300 K", "program": "The DFT code and BoltzTraP2 26.3.1"}, "notes": ["A carrier's mass is the harmonic mean over directions.", "The distance to the next band is the least at one k-point, among the states within 0.1 eV of the edge.", "Spin–orbit coupling on its heavy atoms can change the masses markedly.", "Coordinates of k are in the reciprocal axes of the conventional cell.", "The remaining notes are on the crystal's structure and ground state.", "Without spin–orbit coupling, the gap in r²SCAN of a halide of Tl or Pb is typically about 10% too narrow.", "With spin–orbit coupling a gap in r²SCAN is usually too narrow, so it needn't be nearer the real one than the gap without."], "caution": "Some of these results are doubtful; see the notes after them.", "structure": {"cell": {"a": 7.143, "b": 7.236, "c": 10.182}, "sites": [["Tl", "4e", 0, 0.25, 0.587], ["Mg", "4c", 0.25, 0.25, 0.25], ["Ga", "4a", 0, 0, 0], ["F", "4e", 0, 0.25, 0.3261], ["F", "4e", 0, 0.25, 0.9361], ["F", "16j", 0.1889, 0.0536, 0.1212]], "relaxed_in": "r²SCAN", "starting_structure": "a calculated one from the Alexandria database"}, "values": {"electron_mass_mₑ": 2.2, "electron_masses_by_direction_mₑ": {"along b": 1.7, "along a": 2.4, "along c": 3.1}, "electron_density_of_states_mass_mₑ": 3.4, "effective_density_of_conduction_states_at_300_K_per_cm3": 1.6e+20, "conduction_bottom_at": "near k = (0, 0.17, 1)", "distance_to_the_next_conduction_band_eV": 0.3, "hole_mass_mₑ": 7.6, "hole_masses_by_direction_mₑ": {"along c": 5.5, "along a": 8.6, "along b": 10}, "hole_density_of_states_mass_mₑ": 17, "effective_density_of_valence_states_at_300_K_per_cm3": 1.7e+21, "valence_top_at": "near k = (0.25, 0, 1)", "distance_to_the_next_valence_band_eV": 0.0}, "ground_state": {"method": "r²SCAN", "program": "dft", "energy_above_hull_meV_per_atom": 0, "magnetic_order": "none"}, "notes_on_the_results": {"on_the_method": {"known_error": "We have no test on bands as narrow as its holes', whose masses depend strongly on the functional, and whose real carriers often hop as small polarons."}}, "run_times": {"this_property": ["r²SCAN single point with band energies, 3 runs (18 atoms, 48 k-points): from 9 s (bands at 18 k-points) to 16 s (bands at 38 k-points) on 4 vCPUs (AMD EPYC), summing to 35 s.", "r²SCAN single point with band energies, 4 runs (18 atoms, 48 k-points): from 17 s (bands at 261 k-points) to 22 s (bands at 320 k-points) on 16 vCPUs (AMD EPYC), summing to 79 s.", "BoltzTraP2, band interpolation and Boltzmann transport (18 atoms, 6 bands, 523 irreducible k-points): 17 s on 4 vCPUs (AMD EPYC).", "Together these used 25 vCPU-minutes."]}}